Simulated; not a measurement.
{"formula": "K2RhS2", "space_group": "Immm", "property": "a calculation that gave no result", "of": {"calculation": "magnetocrystalline anisotropy", "settings": {"functional": "r2SCAN", "self-consistent": false}}, "method": {"name": "magnetocrystalline anisotropy, for the crystal as relaxed in r²SCAN", "program": "dft"}, "notes": ["The remaining notes are on the crystal's structure and ground state.", "r²SCAN can choose the wrong magnetic order, or give one to a crystal that really has none."], "caution": "The crystal's structure or ground state is in some doubt; see the notes after the results.", "structure": {"cell": {"a": 3.606, "b": 7.151, "c": 9.35}, "sites": [["K", "4i", 0, 0, 0.3125], ["Rh", "2b", 0, 0.5, 0.5], ["S", "4g", 0, 0.2111, 0]], "relaxed_in": "r²SCAN", "starting_structure": "a calculated one from the Alexandria database"}, "ground_state": {"method": "r²SCAN", "program": "dft", "energy_above_hull_meV_per_atom": 30, "magnetic_order": "antiferromagnetic"}, "notes_on_the_results": {"notes": ["The anisotropy is not settled, since second variation couldn't be solved, and self-consistent runs alone aren't made for an order of so low a symmetry. The finest k-mesh has 40 points, with a smearing of 0.05 eV.", "The remaining notes are on the crystal's structure and ground state.", "In its magnetic order, a distortion strains the crystal by up to 0.3% and shifts atoms by up to 0.01 Å, which is averaged out in the structure that is given.", "Calculated moments can open a gap as narrow as this crystal's in one that is really a metal, as r²SCAN's do in TaSe₂, though a real gap may also be wider.", "The ground state leaves out spin–orbit coupling, which is strong on Rh, and can change or remove the moments, and with them the order and any gap."]}, "run_times": {"this_calculation": ["r²SCAN single point with force-theorem magnetic anisotropy, stopped by an error (20 atoms, 40 k-points, spin-polarised): 2.7 min on 16 vCPUs (Intel Xeon).", "r²SCAN single point (20 atoms, 40 k-points, spin-polarised): 52 s on 16 vCPUs (Intel Xeon).", "pymatgen, Ewald sums of magnetic dipoles: 1 s on 4 vCPUs (AMD EPYC).", "Together these used 57 vCPU-minutes."]}}